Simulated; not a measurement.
{"material": "amorphous SiO₂/largely crystalline HfO₂ with an oxide layer of Po, at 10.9×10¹⁴ cations/cm²", "family": "thinner and thicker dipole layers between amorphous silica and largely crystalline hafnia", "design": {"dopant": "Po", "codopant": null, "share": 50, "cations": 12}, "added_cations_1e14_per_cm2": {"Po": 10.88}, "method": "Learned potentials made this structure. NEP89 quenched the two films, and PET-MAD relaxed them, and then, with every mass set to 25 u, melted the middle of the stack at 5000 K, held it at 3200 K for 4.5 ps, cooled it to 1400 K in 9 ps and then to 100 K, and relaxed it. r²SCAN at 500 eV (PAW, Γ point, dipole correction) then relaxed it for up to 12 steps, towards 0.12 eV/Å. Atoms tagged 0 stayed where the potentials put them, and those tagged 2 moved as one body. The undoped stacks' and crystalline oxides' values were calculated beforehand in the DFT code, with the same PAW files. A threshold shift is the vacuum step of a blank, which is the same stack with a layer of HfO₂, less this stack's. The blank's layer has as many cations as this one. What HSE06 adds to the blank is taken from a blank with eight. No cell was tested for whether bonds still join the silica to the hafnia.", "check_against_measurements": "At this dose the method failed its check. With La, Al and Y, mean shifts from the blank were 0.37 V off, where predicting no shift gives 0.29, though the three came out in the measured order. From the stack with no layer, which wasn't the check's zero, they were 0.20 V off. The measured values were interpolated or scaled from other doses, and the other elements and quantities are unchecked at this one. No measured shift was compared for Po.", "limits": "There is no silicon channel, gate metal or fixed charge, and the layer was put at the interface by hand. The potentials have no explicit long-range electrostatics. PET-MAD's energies favour large dipoles more than r²SCAN's do, so it probably exaggerates differences between layers. The slab's free faces can set its gap. The melt's height is fixed by an assumed volume for each oxide, which the added thickness mostly repeats.", "note": "This is one small glass. Its step scatters from glass to glass by 0.6 to 1.2 V, depending on the layer, so only the mean of many is a prediction. A state's shares are as the DFT code divides it among the atoms, and another division would give other shares.", "zero_of_the_shifts": "The blank only adds HfO₂ to HfO₂, which should shift nothing, yet its vacuum step lies 0.41 ± 0.05 V from that of the stack with no layer, for an unknown cause. So the zero of these shifts is unsure by about that much, and those from the blank were mostly more negative than the measured ones.", "threshold_shift_of_all_cells_V": {"mean": -0.994, "standard_error": 0.062, "cells": 125, "mean_from_the_stack_with_no_layer": -0.578}, "r2SCAN": {"vacuum_step_hafnia_less_silica_eV": -0.6, "slab_gap_eV": 2.811, "highest_filled_state_shares": {"Si": 0.0, "O": 0.92, "Hf": 0.04, "Po": 0.03}, "lowest_empty_state_shares": {"Si": 0.05, "O": 0.5, "Hf": 0.0, "Po": 0.45}, "threshold_shift_V": -1.162, "largest_force_left_eV_per_angstrom": 2.077, "dopants": {"Po": {"effective_coordination_number": 4.18, "oxygen_bond_angstrom": 2.122, "share_of_its_oxygens_on_Si": 0.35, "share_of_its_oxygens_on_Hf": 0.48}}, "Si_O_Si_bridges": 41, "oxygens_on_one_Si": 14, "O_O_bonds": 0}, "structure_from_the_learned_potentials": {"cell_angstrom": [10.5, 10.5, 31.0], "elements": "Si O O Si O O O O O O O O O O Si O O O O Si O Si O Si O O O Si O O Si O Si Si O O O O O Si O O Si Si Si Si Si O O O O O O Si Si O O O Si Si Si Si O O O O O O Si Si O O O O Hf O O Hf Hf O O Hf O O O O O Hf Hf O O Hf Hf O O Hf O O O O O Hf O O O Hf Hf Hf O O Hf O O O Hf O O O O O O O O Hf O Hf Hf Hf Hf O O O O O O O O Hf Hf Hf Hf O O O O Po O O Po O Po Po O O Po O O O O O O O O Po Po Po O O O O Po O O Po Po Po O O O O", "tags": "100111110011010010000000101011011001100100010100000110010011110011111001221221222221111112221121211121212221121212221122112211212111221212221111111111111111111111111111111111111111", "positions_angstrom": [[6.0, 5.79, 9.711], [6.033, 1.217, 6.262], [3.886, 8.082, 8.578], [5.929, 5.267, 14.986], [3.044, 6.463, 12.75], [9.44, 7.216, 10.298], [10.243, 9.487, 10.574], [6.966, 4.632, 10.249], [4.447, 2.524, 7.989], [1.002, 2.716, 5.226], [3.148, 2.456, 12.628], [8.421, 9.299, 14.496], [8.086, 0.843, 7.948], [1.543, 7.765, 9.757], [3.244, 1.565, 8.519], [6.092, 9.52, 7.795], [0.932, 3.244, 11.556], [9.304, 9.105, 7.997], [6.905, 5.936, 5.991], [1.547, 9.244, 5.829], [5.449, 5.414, 8.241], [9.769, 4.477, 8.458], [0.288, 3.91, 7.358], [2.596, 6.413, 5.952], [1.043, 1.239, 17.093], [10.462, 9.365, 5.55], [7.159, 1.94, 10.188], [6.982, 0.121, 6.965], [5.97, 6.5, 16.065], [4.852, 5.989, 10.85], [2.14, 1.703, 5.84], [6.019, 3.159, 12.212], [4.596, 6.517, 12.366], [4.805, 9.402, 8.766], [7.857, 9.764, 5.896], [8.745, 3.235, 8.6], [9.275, 0.507, 12.536], [8.753, 5.523, 7.768], [1.642, 5.239, 5.354], [2.11, 2.149, 11.454], [5.622, 3.816, 6.09], [9.032, 7.354, 5.934], [8.516, 5.862, 6.204], [8.012, 10.435, 13.395], [4.952, 2.414, 6.438], [10.258, 0.459, 11.277], [9.152, 8.893, 6.362], [4.192, 6.049, 5.933], [2.104, 0.169, 5.288], [2.278, 7.878, 5.247], [9.487, 4.816, 5.343], [2.808, 2.015, 9.995], [9.731, 1.315, 10.015], [5.515, 5.344, 6.605], [2.284, 7.912, 8.33], [5.384, 9.576, 10.262], [2.138, 6.531, 7.507], [2.01, 1.713, 7.476], [8.432, 1.81, 9.186], [0.337, 7.957, 10.813], [10.144, 4.201, 11.425], [7.182, 3.291, 11.131], [3.814, 0.082, 8.356], [1.738, 9.137, 7.433], [10.335, 4.823, 9.914], [6.124, 1.981, 17.233], [6.772, 7.208, 9.508], [4.649, 0.151, 12.566], [5.545, 9.517, 11.876], [0.465, 4.179, 5.768], [3.65, 2.209, 5.491], [0.62, 7.845, 12.348], [7.403, 10.115, 25.708], [2.155, 3.104, 25.725], [6.879, 8.398, 21.445], [2.155, 10.108, 25.713], [4.598, 6.6, 25.774], [2.926, 8.19, 21.756], [6.027, 3.104, 24.234], [9.842, 3.107, 25.771], [7.402, 3.111, 25.701], [0.782, 10.109, 24.242], [9.844, 6.611, 25.765], [3.557, 2.494, 21.395], [0.784, 10.09, 22.141], [8.632, 7.392, 20.867], [4.623, 0.454, 19.201], [4.911, 1.06, 21.071], [6.923, 4.842, 21.438], [2.155, 6.611, 25.724], [4.598, 3.098, 25.769], [0.784, 3.11, 24.25], [3.212, 4.615, 21.82], [8.684, 4.253, 20.766], [10.168, 4.858, 23.956], [6.498, 0.052, 18.346], [2.191, 8.356, 23.762], [9.295, 3.241, 17.662], [6.118, 10.233, 22.137], [4.975, 3.979, 15.376], [7.439, 8.358, 23.757], [4.63, 6.191, 19.437], [10.166, 8.36, 23.95], [9.56, 1.144, 15.244], [2.194, 4.861, 23.769], [8.697, 8.359, 25.339], [3.447, 1.351, 25.347], [8.056, 1.199, 21.634], [3.545, 6.47, 22.469], [7.441, 4.866, 23.753], [1.797, 1.28, 21.51], [4.598, 10.101, 25.772], [6.401, 6.598, 22.23], [9.844, 10.109, 25.765], [8.694, 1.359, 25.336], [7.438, 1.359, 23.75], [3.485, 1.553, 15.401], [9.695, 1.609, 20.644], [10.166, 1.362, 23.952], [4.911, 1.352, 23.95], [2.637, 5.438, 20.158], [5.075, 9.557, 17.14], [4.916, 4.855, 23.959], [3.447, 8.35, 25.347], [6.447, 2.902, 22.087], [8.284, 7.45, 18.759], [8.694, 4.858, 25.339], [10.254, 8.695, 20.948], [6.028, 10.104, 24.239], [1.172, 3.218, 22.11], [8.591, 9.785, 21.674], [0.842, 7.189, 21.955], [2.191, 1.363, 23.762], [4.915, 8.352, 23.956], [6.73, 6.189, 19.504], [7.404, 6.61, 25.718], [1.163, 9.982, 14.842], [0.785, 6.609, 24.247], [6.033, 6.605, 24.244], [3.45, 4.852, 25.352], [10.442, 1.892, 18.786], [3.493, 7.356, 18.171], [0.727, 3.631, 19.272], [4.682, 7.962, 20.652], [7.549, 8.787, 17.068], [4.974, 1.949, 13.582], [6.87, 1.188, 20.06], [10.159, 6.277, 19.095], [1.367, 1.438, 15.107], [3.402, 10.341, 21.686], [0.118, 4.924, 20.703], [2.801, 9.254, 18.338], [8.454, 0.727, 17.578], [7.457, 4.717, 14.879], [9.406, 5.779, 14.429], [9.946, 3.985, 15.119], [10.18, 5.343, 12.542], [8.732, 3.41, 11.642], [5.066, 8.087, 12.424], [9.42, 6.805, 16.759], [5.0, 4.72, 20.86], [7.029, 1.035, 14.032], [0.977, 6.564, 14.977], [8.345, 2.669, 16.04], [4.366, 2.944, 17.158], [0.862, 6.398, 17.346], [7.145, 9.632, 12.195], [1.561, 0.918, 19.606], [5.51, 5.802, 13.505], [1.285, 0.747, 11.697], [2.11, 7.966, 13.928], [9.646, 8.947, 19.002], [1.186, 8.389, 17.235], [8.176, 8.679, 9.685], [5.699, 8.495, 15.552], [9.398, 9.708, 16.399], [4.715, 4.727, 18.026], [6.93, 8.935, 19.494], [1.823, 8.568, 20.034], [3.742, 8.008, 15.278]]}, "structure_after_r2SCAN": {"cell_angstrom": [10.5, 10.5, 31.0], "elements": "Si O O Si O O O O O O O O O O Si O O O O Si O Si O Si O O O Si O O Si O Si Si O O O O O Si O O Si Si Si Si Si O O O O O O Si Si O O O Si Si Si Si O O O O O O Si Si O O O O Hf O O Hf Hf O O Hf O O O O O Hf Hf O O Hf Hf O O Hf O O O O O Hf O O O Hf Hf Hf O O Hf O O O Hf O O O O O O O O Hf O Hf Hf Hf Hf O O O O O O O O Hf Hf Hf Hf O O O O Po O O Po O Po Po O O Po O O O O O O O O Po Po Po O O O O Po O O Po Po Po O O O O", "tags": "100111110011010010000000101011011001100100010100000110010011110011111001221221222221111112221121211121212221121212221122112211212111221212221111111111111111111111111111111111111111", "positions_angstrom": [[6.12, 5.77, 9.675], [6.033, 1.217, 6.262], [3.886, 8.082, 8.578], [6.129, 5.169, 14.92], [3.277, 6.234, 12.893], [9.479, 7.293, 10.428], [10.397, 9.553, 10.529], [7.089, 4.613, 10.214], [4.447, 2.524, 7.989], [1.002, 2.716, 5.226], [3.299, 2.436, 12.623], [8.755, 9.155, 14.272], [8.086, 0.843, 7.948], [1.566, 7.734, 9.749], [3.244, 1.565, 8.519], [6.092, 9.52, 7.795], [1.136, 3.464, 11.568], [9.304, 9.105, 7.997], [6.905, 5.936, 5.991], [1.547, 9.244, 5.829], [5.449, 5.414, 8.241], [9.769, 4.477, 8.458], [0.288, 3.91, 7.358], [2.596, 6.413, 5.952], [1.261, 1.178, 16.854], [10.462, 9.365, 5.55], [7.265, 1.939, 10.235], [6.982, 0.121, 6.965], [6.013, 6.383, 16.058], [5.008, 5.966, 10.843], [2.14, 1.703, 5.84], [6.295, 3.207, 12.34], [4.764, 6.434, 12.374], [4.805, 9.402, 8.766], [7.857, 9.764, 5.896], [8.737, 3.243, 8.558], [9.187, 0.508, 12.324], [8.753, 5.523, 7.768], [1.642, 5.239, 5.354], [2.203, 2.268, 11.476], [5.622, 3.816, 6.09], [9.032, 7.354, 5.934], [8.516, 5.862, 6.204], [8.108, 10.279, 13.291], [4.952, 2.414, 6.438], [10.312, 0.528, 11.198], [9.152, 8.893, 6.362], [4.192, 6.049, 5.933], [2.104, 0.169, 5.288], [2.278, 7.878, 5.247], [9.487, 4.816, 5.343], [2.83, 2.017, 9.997], [9.843, 1.355, 9.899], [5.515, 5.344, 6.605], [2.284, 7.912, 8.33], [5.433, 9.517, 10.239], [2.138, 6.531, 7.507], [2.01, 1.713, 7.476], [8.477, 1.821, 9.163], [0.412, 8.018, 10.842], [10.27, 4.312, 11.412], [7.343, 3.312, 11.164], [3.814, 0.082, 8.356], [1.738, 9.137, 7.433], [10.382, 4.868, 9.868], [6.425, 1.855, 16.734], [6.895, 7.183, 9.414], [4.761, 0.149, 12.532], [5.564, 9.465, 11.856], [0.465, 4.179, 5.768], [3.65, 2.209, 5.491], [0.854, 7.95, 12.34], [7.954, 10.403, 25.377], [2.706, 3.392, 25.395], [7.688, 8.73, 21.304], [2.706, 10.396, 25.382], [5.149, 6.889, 25.444], [3.297, 8.437, 21.368], [6.578, 3.392, 23.903], [10.393, 3.396, 25.441], [7.953, 3.399, 25.371], [1.333, 10.397, 23.911], [10.395, 6.899, 25.434], [4.174, 2.764, 21.301], [1.428, 10.279, 21.75], [9.184, 7.542, 20.65], [5.179, 1.151, 18.827], [5.53, 1.422, 20.826], [7.451, 5.171, 21.079], [2.705, 6.899, 25.393], [5.149, 3.386, 25.438], [1.335, 3.398, 23.92], [3.779, 4.832, 21.623], [9.233, 4.505, 20.573], [10.718, 5.146, 23.625], [6.98, 0.11, 18.102], [2.742, 8.644, 23.431], [9.49, 3.0, 17.46], [6.714, 10.526, 21.818], [5.171, 3.896, 15.169], [7.99, 8.646, 23.426], [5.014, 6.032, 19.007], [10.716, 8.648, 23.619], [9.918, 1.083, 14.904], [2.745, 5.149, 23.438], [9.248, 8.647, 25.008], [3.998, 1.639, 25.016], [8.642, 1.508, 21.298], [4.127, 6.82, 22.015], [7.992, 5.154, 23.422], [2.415, 1.524, 21.214], [5.148, 10.389, 25.441], [6.836, 6.97, 21.83], [10.395, 10.397, 25.434], [9.245, 1.647, 25.005], [7.988, 1.647, 23.419], [3.749, 1.225, 15.234], [10.325, 1.818, 20.309], [10.717, 1.65, 23.621], [5.462, 1.64, 23.62], [3.071, 5.435, 19.929], [5.592, 9.405, 17.105], [5.467, 5.143, 23.628], [3.997, 8.639, 25.017], [7.008, 3.109, 21.68], [8.734, 7.493, 18.484], [9.245, 5.146, 25.008], [10.773, 8.863, 20.541], [6.579, 10.392, 23.908], [1.727, 3.485, 21.765], [9.25, 10.08, 21.397], [1.37, 7.352, 21.676], [2.742, 1.651, 23.431], [5.465, 8.64, 23.626], [7.185, 6.202, 19.176], [7.955, 6.898, 25.387], [1.394, 9.873, 14.607], [1.336, 6.897, 23.916], [6.584, 6.893, 23.914], [4.0, 5.14, 25.021], [11.099, 2.258, 18.5], [3.518, 6.811, 17.65], [1.094, 4.141, 18.752], [4.481, 8.09, 19.544], [7.999, 8.568, 16.839], [5.124, 1.92, 13.65], [7.481, 1.284, 19.72], [10.76, 6.639, 18.989], [1.645, 1.334, 14.846], [4.033, 10.608, 21.238], [0.687, 5.202, 20.483], [3.372, 8.801, 17.987], [8.552, 0.578, 16.915], [7.687, 4.734, 14.876], [9.611, 5.809, 14.459], [10.276, 4.023, 15.01], [10.18, 5.493, 12.472], [8.923, 3.406, 11.592], [4.978, 8.067, 12.398], [9.725, 6.602, 16.681], [5.511, 4.952, 20.636], [7.117, 0.762, 14.07], [1.183, 6.675, 14.835], [8.641, 2.525, 15.763], [4.645, 2.539, 17.278], [1.264, 6.261, 17.14], [7.182, 9.434, 12.155], [2.371, 1.638, 19.269], [5.824, 5.927, 13.479], [1.263, 0.938, 11.768], [2.412, 7.947, 13.811], [9.956, 9.143, 18.662], [1.507, 8.243, 16.984], [8.226, 8.675, 9.698], [6.002, 8.366, 15.46], [9.803, 9.615, 16.113], [5.186, 4.293, 18.01], [7.338, 9.019, 19.338], [2.112, 8.785, 19.686], [3.999, 8.335, 15.337]]}, "run_times": ["melt and quench of 2 cells with the learned potential PET-MAD, 64 runs (180 atoms): 2,282 to 5,614 s each on 4 vCPUs (AMD EPYC, Intel Xeon).", "r²SCAN relaxation, 125 runs (180 atoms): 620 to 2,383 s each on 16 vCPUs (AMD EPYC, Intel Xeon).", "HSE06 single point, 4 runs (180 atoms): 995 to 1,113 s each on 16 vCPUs (AMD EPYC)."]}